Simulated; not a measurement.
{"formula": "Hf6MoPd", "space_group": "I4/mmm", "property": "plasma frequency and Fermi velocity", "method": {"name": "r²SCAN", "program": "The DFT code and BoltzTraP2 26.3.1", "known_error": "In our tests on 28 metals, its plasma frequencies missed the measured ones by 13% in the median and were mostly too high, most of all in the magnets Fe and FeSn, at 1.7 and 2.6 times the measured."}, "notes": ["BoltzTraP2 interpolated the bands from 739 irreducible k-points. The sums over the Fermi surface are at 300 K, without spin–orbit coupling. The plasma frequency is Drude's, unscreened. All electrons are taken to have one mean free path λ, which isn't calculated. Correlations that make electrons heavier are left out."], "values": {"plasma_frequency_eV": 3.44, "rms_fermi_velocity_1e5_m_per_s": 2.74, "resistivity_times_mean_free_path_1e-16_ohm_m2": 12.7, "lowest_plasma_frequency_eV": 2.71, "highest_plasma_frequency_eV": 3.75, "resistivity_times_mean_free_path_along_best_axis_1e-16_ohm_m2": 11.2, "resistivity_times_mean_free_path_along_worst_axis_1e-16_ohm_m2": 17.6}, "structure": {"cell": {"a": 4.651, "c": 14.865}, "sites": [["Hf", "4e", 0, 0, 0.2446], ["Hf", "8g", 0, 0.5, 0.1104], ["Mo", "2a", 0, 0, 0], ["Pd", "2b", 0, 0, 0.5]], "relaxed_in": "r²SCAN", "starting_structure": "a calculated one from the Alexandria database"}, "ground_state": {"method": "r²SCAN", "program": "dft", "energy_above_hull_meV_per_atom": 80, "magnetic_order": "none"}, "notes_on_the_results": {"notes": ["The plasma frequency is 3.75 eV in the ab plane and 2.71 along c, with a root mean square of 3.44. On their own k-mesh, these sums have 1.21 states per eV and atom at the Fermi level.", "The resistivity times λ is 11.2 × 10⁻¹⁶ Ω m² in the ab plane and 17.6 along c, with a harmonic mean of 12.7."]}, "run_times": {"this_property": ["r²SCAN single point with band energies, 2 runs (8 atoms, 288 k-points): 34 s (bands at 60 k-points) and 45 s (bands at 117 k-points) on 4 vCPUs (Intel Xeon).", "r²SCAN single point with band energies, 5 runs (8 atoms, 288 k-points): from 14 s (bands at 320 k-points) to 33 s (bands at 739 k-points) on 16 vCPUs (Intel Xeon), summing to 2.1 min.", "BoltzTraP2, band interpolation and Boltzmann transport, 4 runs (8 atoms, 8 bands): from 3 s (60 irreducible k-points) to 6 s (739 irreducible k-points) on 4 vCPUs (Intel Xeon), summing to 15 s.", "Together these used 41 vCPU-minutes."]}}